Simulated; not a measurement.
{"formula": "C13H9F2NO", "space_group": "P-1", "property": "electric field gradients and quadrupole couplings", "method": {"name": "r²SCAN+rVV10", "program": "dft", "known_error": "In our tests on 74 crystals, 83 quadrupole couplings of various elements lay typically 10% from the measured ones, and within 25% four times in five, though small ones can be far off."}, "notes": ["The gradients are for atoms at rest. Vzz is the tensor's principal value of largest size. A coupling is the size of eQVzz/h, for the isotope's tabulated quadrupole moment Q (Stone, IAEA, INDC(NDS)-0833, 2021). A site's number counts its element's sites in the structure's order.", "Our tests had no ²H, and no ¹⁴N in a molecule. Where water or a CH₃, NH₃ or NH₄ group turns, a measured coupling is an average, and can be far smaller.", "The remaining notes are on the crystal's structure and ground state.", "In a crystal of molecules, the gap in r²SCAN+rVV10 was typically 35 to 45% narrower than by G₀W₀ in our tests."], "caution": "Some of these results are doubtful; see the notes after them.", "values": {"sites": {"C1": {"Vzz_1e21_V_per_m2": -4.31, "asymmetry": 0.93}, "C2": {"Vzz_1e21_V_per_m2": 2.52, "asymmetry": 0.16}, "C3": {"Vzz_1e21_V_per_m2": 2.4, "asymmetry": 0.15}, "C4": {"Vzz_1e21_V_per_m2": -2.83, "asymmetry": 0.1}, "C5": {"Vzz_1e21_V_per_m2": 3.01, "asymmetry": 0.01}, "C6": {"Vzz_1e21_V_per_m2": 2.41, "asymmetry": 0.19}, "C7": {"Vzz_1e21_V_per_m2": 2.36, "asymmetry": 0.16}, "C8": {"Vzz_1e21_V_per_m2": 2.71, "asymmetry": 0.31}, "C9": {"Vzz_1e21_V_per_m2": 2.39, "asymmetry": 0.24}, "C10": {"Vzz_1e21_V_per_m2": 3.41, "asymmetry": 0.13}, "C11": {"Vzz_1e21_V_per_m2": 1.93, "asymmetry": 0.62}, "C12": {"Vzz_1e21_V_per_m2": 3.21, "asymmetry": 0.63}, "C13": {"Vzz_1e21_V_per_m2": -4.57, "asymmetry": 0.7}, "H1": {"Vzz_1e21_V_per_m2": 2.82, "asymmetry": 0.07, "isotope": "2H", "quadrupole_coupling_size_MHz": 0.195, "highest_NQR_line_MHz": 0.15}, "H2": {"Vzz_1e21_V_per_m2": 3.35, "asymmetry": 0.19, "isotope": "2H", "quadrupole_coupling_size_MHz": 0.232, "highest_NQR_line_MHz": 0.185}, "H3": {"Vzz_1e21_V_per_m2": 2.85, "asymmetry": 0.06, "isotope": "2H", "quadrupole_coupling_size_MHz": 0.197, "highest_NQR_line_MHz": 0.15}, "H4": {"Vzz_1e21_V_per_m2": 2.8, "asymmetry": 0.08, "isotope": "2H", "quadrupole_coupling_size_MHz": 0.194, "highest_NQR_line_MHz": 0.149}, "H5": {"Vzz_1e21_V_per_m2": 2.9, "asymmetry": 0.06, "isotope": "2H", "quadrupole_coupling_size_MHz": 0.2, "highest_NQR_line_MHz": 0.153}, "H6": {"Vzz_1e21_V_per_m2": 2.84, "asymmetry": 0.04, "isotope": "2H", "quadrupole_coupling_size_MHz": 0.196, "highest_NQR_line_MHz": 0.149}, "H7": {"Vzz_1e21_V_per_m2": 2.87, "asymmetry": 0.06, "isotope": "2H", "quadrupole_coupling_size_MHz": 0.199, "highest_NQR_line_MHz": 0.152}, "H8": {"Vzz_1e21_V_per_m2": 2.9, "asymmetry": 0.06, "isotope": "2H", "quadrupole_coupling_size_MHz": 0.2, "highest_NQR_line_MHz": 0.153}, "H9": {"Vzz_1e21_V_per_m2": 2.89, "asymmetry": 0.06, "isotope": "2H", "quadrupole_coupling_size_MHz": 0.2, "highest_NQR_line_MHz": 0.153}, "O": {"Vzz_1e21_V_per_m2": -15.1, "asymmetry": 0.28, "isotope": "17O", "quadrupole_coupling_size_MHz": 9.37, "highest_NQR_line_MHz": 2.77}, "N": {"Vzz_1e21_V_per_m2": -7.47, "asymmetry": 0.24, "Vzz_axis": "at 87° to the line to its nearest atom, an H", "isotope": "14N", "quadrupole_coupling_size_MHz": 3.69, "highest_NQR_line_MHz": 2.99}, "F1": {"Vzz_1e21_V_per_m2": 27.5, "asymmetry": 0.18}, "F2": {"Vzz_1e21_V_per_m2": 27.3, "asymmetry": 0.22}}}, "structure": {"cell": {"a": 5.408, "b": 7.295, "c": 12.86, "alpha": 107.83, "beta": 99.84, "gamma": 89.9}, "sites": [["C", "2i", 0.028, 0.2226, 0.1334], ["C", "2i", 0.0782, 0.6871, 0.6862], ["C", "2i", 0.1377, 0.6952, 0.7969], ["C", "2i", 0.1448, 0.2402, 0.3536], ["C", "2i", 0.2118, 0.1849, 0.6796], ["C", "2i", 0.2234, 0.1901, 0.7892], ["C", "2i", 0.249, 0.1481, 0.1702], ["C", "2i", 0.3081, 0.1569, 0.2811], ["C", "2i", 0.3631, 0.6451, 0.1626], ["C", "2i", 0.376, 0.6543, 0.2726], ["C", "2i", 0.4125, 0.2617, 0.6478], ["C", "2i", 0.4185, 0.2547, 0.5315], ["C", "2i", 0.4358, 0.2755, 0.8656], ["H", "2i", 0.0468, 0.1163, 0.6191], ["H", "2i", 0.0355, 0.2671, 0.5026], ["H", "2i", 0.0726, 0.1278, 0.8153], ["H", "2i", 0.2079, 0.6279, 0.6304], ["H", "2i", 0.2019, 0.5787, 0.0996], ["H", "2i", 0.2222, 0.5944, 0.298], ["H", "2i", 0.3091, 0.6381, 0.8284], ["H", "2i", 0.3718, 0.0828, 0.1124], ["H", "2i", 0.4789, 0.0979, 0.3108], ["O", "2i", 0.3805, 0.7421, 0.5013], ["N", "2i", 0.1896, 0.247, 0.4658], ["F", "2i", 0.0276, 0.7845, 0.9744], ["F", "2i", 0.448, 0.2804, 0.9719]], "relaxed_in": "r²SCAN+rVV10", "starting_structure": "a measured one from the Crystallography Open Database"}, "ground_state": {"method": "r²SCAN+rVV10", "program": "dft", "energy_above_hull_meV_per_atom": 257, "magnetic_order": "none"}, "notes_on_the_results": {"notes": ["By Löwdin's projections, N's p orbital along the axis of Vzz holds 1.60 electrons, and the two across it 1.24 each on average. These counts move charge from anions to cations, so they compare only between sites with like neighbours, and to about 0.03 electron. In our tests such counts followed large changes of a gradient, but not always those of about 10%.", "Where the asymmetry is near 1, Vzz's sign and axis say little.", "The remaining notes are on the crystal's structure and ground state.", "Its volume ends 8% smaller than in the measured structure from which it began. The calculation leaves out thermal and zero-point expansion."]}, "run_times": {"this_property": ["r²SCAN+rVV10 single point with electric field gradients (52 atoms, 96 k-points): 13 s on 16 vCPUs (AMD EPYC).", "r²SCAN+rVV10 single point (52 atoms, 96 k-points): 21 s on 16 vCPUs (AMD EPYC).", "Together these used 9.1 vCPU-minutes."]}}